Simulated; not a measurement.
{"formula": "Cu2HgIn2S5", "space_group": "Cm", "property": "point defect", "of": {"defect": "N on S's site", "site": ["S", "2a", 0.2857, 0, 0.526]}, "method": {"name": "r²SCAN supercell at one k-point, searched from several starting structures in PBEsol, corrected for its size, and set against HSE06's band edges", "program": "VASP 6.6.1, with our DFT code for the band edges and the permittivity, and pydefect 0.10.1 for the correction", "known_error": "Twenty-four acceptors' levels were 0.26 eV from measured ones on average, and mostly too deep; formation energies were 0.5 eV off for Schottky and Frenkel pairs, nearly all in halides, and a like calculation of neutral oxygen vacancies was 0.8 eV off; those tests had no host whose gap r²SCAN closes."}, "notes": ["N₂ is taken as no richer than at 1000 K and 1 bar, and all else is at 0 K.", "The remaining notes are on the crystal's structure and ground state.", "r²SCAN puts Cu's and Ag's filled d levels too high, so such a compound's gap is typically 0.6 to 1.1 eV too narrow, and can close."], "caution": "Some of these results are doubtful; see the notes after them.", "values": {"host_band_gap_eV": 0.74, "stable_charges": [0, -1], "transition_levels": [{"charges": "0/-1", "above_valence_band_eV": 0.03, "below_conduction_band_eV": 0.72, "kind": "shallow acceptor"}], "formation_energy_with_fermi_level_at_valence_band_top_eV": {"0": 3.35, "-1": 3.38}, "formation_energy_with_fermi_level_in_mid_gap_eV": 3.01, "growth_for_these_energies": {"favours_the_defect": "most", "chemical_potentials_from_elements_at_0_K_eV": {"N": -1.03, "S": -0.48}, "in_equilibrium_with": ["the phases into which the crystal would decompose, in its place", "elemental Hg", "N₂ gas at 1000 K and 1 bar", "solid HgS from the Materials Project"]}}, "structure": {"cell": {"a": 20.693, "b": 3.966, "c": 5.594, "beta": 105.4}, "sites": [["Cu", "2a", 0, 0, 0], ["Cu", "2a", 0.1904, 0, 0.1943], ["Hg", "2a", 0.4031, 0, 0.4162], ["In", "2a", 0.5949, 0, 0.6054], ["In", "2a", 0.7924, 0, 0.8068], ["S", "2a", 0.0946, 0, 0.3321], ["S", "2a", 0.2857, 0, 0.526], ["S", "2a", 0.4997, 0, 0.7936], ["S", "2a", 0.6939, 0, 0.9818], ["S", "2a", 0.9012, 0, 0.1216]], "relaxed_in": "r²SCAN", "starting_structure": "a calculated one, made by putting other elements into a structure from the Materials Project or the Crystallography Open Database and relaxing it with the learned potential PET-OMat"}, "ground_state": {"method": "r²SCAN", "program": "our DFT code", "energy_above_hull_meV_per_atom": 13, "magnetic_order": "none"}, "notes_on_the_results": {"notes": ["Charges from +1 to −1 were calculated, in a supercell of 50 atoms whose images lie 9.7 Å apart. There, at one mean-value k-point, away from Γ, VASP relaxed twelve defect structures with PBEsol, and then, with r²SCAN, the best at each charge that the defect held. A relaxation stops, often at its first step in the second functional, once it is predicted to gain under 4 meV more in the first or 8 meV in the second, and that gain is counted. One that runs out of steps may have up to 50 meV left. The size correction (after Kumagai and Oba) uses a static permittivity of 13.9 to 15.8 by axis, from our DFT code's perturbation theory with r²SCAN. That functional gives this crystal next to no gap, so the permittivity is a rough one, from a coarse k-mesh that avoids the points of high symmetry. Of three sites it is on the one that is lowest at a charge of −1, by 0.26 and 0.58 eV in PBEsol. Its other charges were started only there, and on another site its levels may differ. Of the five sites that S has, only three were calculated.", "Aligned by the mean electrostatic potential, HSE06's valence-band top lies 0.61 eV below r²SCAN's, and its conduction-band bottom 0.13 eV above r²SCAN's, whose gap is 0.01 eV with the supercell's settings. Since its bands meet or nearly do, r²SCAN's edges needn't be the same states as HSE06's, so whatever rests on them is rough. Spin–orbit coupling is left out, and may narrow that gap by up to a few tenths of an eV. Unless it is said below, a deep level stays put while those edges move, so its depth changes by that edge's shift.", "The level (0/−1) is shallow: no deeper state of its hole was found by a search that began in PBEsol, and a hydrogen-like model with a calculated band mass of 0.43 free-electron masses binds it by roughly 0.027 eV.", "At a charge of −1, it has 1 Cu at 1.99 Å, 2 In at 2.13 Å and 1 Hg at 2.25 Å, where S had 1 Cu at 2.32 Å, 2 In at 2.51 Å and 1 Hg at 2.66 Å.", "These energies put the crystal 13 meV per atom above its competing phases of other formulas, which is within the functional's error, so it is taken as level with them, which narrows the chemical potentials' range or fixes them.", "These numbers aren't settled, and are only for information. With the Fermi level at the valence-band top, the formation energy came out at 6.36 eV at a charge of +1.", "With so narrow a gap in r²SCAN the bands are far from parabolic, so the band mass is rough, and so is a shallow level's depth. Only the nearest neighbours are listed, so longer bonds may be left out."]}, "run_times": {"this_property": ["Our DFT code, r²SCAN single point (10 atoms, 40 k-points): 10 s on 4 vCPUs (AMD EPYC).", "Our DFT code, HSE06 single point with band energies, 2 runs (10 atoms, 100 k-points): 4.4 min (bands at 1 k-point) and 7.2 min (bands at 5 k-points) on 16 vCPUs (AMD EPYC).", "Our DFT code, HSE06 single point (10 atoms, 100 k-points): 3.1 min on 16 vCPUs (AMD EPYC).", "Our DFT code, r²SCAN single point with band energies (10 atoms, 100 k-points, bands at 4 k-points): 22 s on 4 vCPUs (AMD EPYC).", "Our DFT code, r²SCAN DFPT permittivity and Born charges with their ground state (10 atoms, 48 k-points): 2.5 min on 16 vCPUs (AMD EPYC).", "Our DFT code, r²SCAN DFPT Γ-point phonons with their ground state (10 atoms, 48 k-points): 17 min on 16 vCPUs (AMD EPYC).", "pydefect, finite-size charge corrections, 11 runs: 2 to 3 s each on 4 vCPUs (AMD EPYC), summing to 24 s.", "Its runs, timed or not, include those on the perfect crystal, and any on an element, but not those behind its hull of competing phases."]}}